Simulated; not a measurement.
{"formula": "ScCoBC", "space_group": "P4/nmm", "property": "electric field gradients and quadrupole couplings", "method": {"name": "r²SCAN", "program": "dft", "known_error": "In our tests on 74 crystals, none a known magnet or with a U, 83 quadrupole couplings lay typically 10% from the measured ones, but small ones can be far off, and in four salts with nearly degenerate d orbitals Fe's Mössbauer splittings were mostly 1.6 to 3 times too large."}, "notes": ["The gradients are for atoms at rest. Vzz is the tensor's principal value of largest size. A coupling is the size of eQVzz/h, for the isotope's tabulated quadrupole moment Q (Stone, IAEA, INDC(NDS)-0833, 2021).", "The gradients are those of the magnetic state, whose order, uneven filling of the orbitals or slight distortion can give a site a gradient or an asymmetry that the structure's symmetry forbids. Where it makes a site's atoms differ, the largest is given. An NQR line leaves out the hyperfine field of that order, which would split it.", "The remaining notes are on the crystal's structure and ground state.", "r²SCAN puts the magnetic metals Cr, Fe and Co too low in energy beside many of their compounds, so one that has been made can seem unstable, most of all where that element is among its competing phases.", "r²SCAN can give a metal moments that are too large, or that the real one lacks, and can choose the wrong order."], "caution": "Some of these results are doubtful; see the notes after them.", "values": {"sites": {"Sc": {"Vzz_1e21_V_per_m2": 1.57, "asymmetry": 0.0, "isotope": "45Sc", "quadrupole_coupling_size_MHz": 8.35, "highest_NQR_line_MHz": 1.79}, "Co": {"Vzz_1e21_V_per_m2": -1.59, "asymmetry": 0.0, "isotope": "59Co", "quadrupole_coupling_size_MHz": 16.1, "highest_NQR_line_MHz": 3.45}, "B": {"Vzz_1e21_V_per_m2": -1.83, "asymmetry": 0.0, "Vzz_axis": "along c (towards a neighbouring C)", "isotope": "11B", "quadrupole_coupling_size_MHz": 1.79, "highest_NQR_line_MHz": 0.896}, "C": {"Vzz_1e21_V_per_m2": -2.11, "asymmetry": 0.0}}}, "structure": {"origin_choice": 2, "cell": {"a": 3.333, "c": 7.71}, "sites": [["Sc", "2c", 0.25, 0.25, 0.3503], ["Co", "2a", 0.75, 0.25, 0], ["B", "2c", 0.25, 0.25, 0.8308], ["C", "2c", 0.25, 0.25, 0.6399]], "relaxed_in": "r²SCAN", "starting_structure": "a calculated one from the Alexandria database"}, "ground_state": {"method": "r²SCAN", "program": "dft", "energy_above_hull_meV_per_atom": 35, "magnetic_order": "antiferromagnetic"}, "notes_on_the_results": {"notes": ["By Löwdin's projections, B's p orbital along the axis of Vzz holds 1.00 electrons, and the two across it 0.87 each on average. These counts move charge from anions to cations, so they compare only between sites with like neighbours, and to about 0.03 electron. In our tests an imbalance of under 0.2 electron followed the gradient poorly.", "At Sc, Co and C, a coarser mesh of k-points may change the gradient by up to a quarter, or by 0.04 × 10²¹ V/m² where it is small."]}, "run_times": {"this_property": ["r²SCAN single point with electric field gradients, 2 runs (16 atoms, spin-polarised): 38 s (512 k-points) and 56 s (1,176 k-points) on 16 vCPUs (Intel Xeon).", "r²SCAN single point (16 atoms, 512 k-points, spin-polarised): 45 s on 16 vCPUs (Intel Xeon).", "Together these used 37 vCPU-minutes."]}}